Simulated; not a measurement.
{"formula": "Ca3Au7Sn3", "space_group": "P6_3/m", "property": "electric field gradients and quadrupole couplings", "method": {"name": "r²SCAN", "program": "dft", "known_error": "These runs use's own PAW data, which differ from the ground state's."}, "notes": ["The gradients are for atoms at rest. Vzz is the tensor's principal value of largest size. A coupling is the size of eQVzz/h, for the isotope's tabulated quadrupole moment Q (Stone, IAEA, INDC(NDS)-0833, 2021). A site's number counts its element's sites in the structure's order.", "Spin–orbit coupling is left out, which can move the gradients at and beside Au and Sn. In our tests it moved some heavy elements' by next to nothing, and Bi's in Bi₂Se₃ by over half."], "caution": "Some of these results are doubtful; see the notes after them.", "structure": {"cell": {"a": 8.181, "c": 9.775}, "sites": [["Ca", "6h", 0.3273, 0.0246, 0.25], ["Au", "2c", "1/3", "2/3", 0.25], ["Au", "12i", 0.014, 0.6693, 0.0957], ["Sn", "2b", 0, 0, 0], ["Sn", "4f", "1/3", "2/3", 0.5325]], "relaxed_in": "r²SCAN", "starting_structure": "a guess, made by putting other elements into another crystal's structure, and relaxing or resizing it with learned potentials"}, "values": {"sites": {"Ca": {"Vzz_1e21_V_per_m2": -2.12, "asymmetry": 0.11, "isotope": "43Ca", "quadrupole_coupling_size_MHz": 2.09, "highest_NQR_line_MHz": 0.448}, "Au1": {"Vzz_1e21_V_per_m2": -17.7, "asymmetry": 0.0, "Vzz_axis": "along c (towards a neighbouring Sn)", "isotope": "197Au", "quadrupole_coupling_size_MHz": 234, "highest_NQR_line_MHz": 117}, "Au2": {"Vzz_1e21_V_per_m2": 4.98, "asymmetry": 0.66, "Vzz_axis": "at 84° to its shortest bond (to Sn)", "isotope": "197Au", "quadrupole_coupling_size_MHz": 65.9, "highest_NQR_line_MHz": 35.3}, "Sn1": {"Vzz_1e21_V_per_m2": -6.32, "asymmetry": 0.0}, "Sn2": {"Vzz_1e21_V_per_m2": -6.55, "asymmetry": 0.0}}}, "ground_state": {"method": "r²SCAN", "program": "dft", "energy_above_hull_meV_per_atom": 15, "magnetic_order": "none"}, "notes_on_the_results": {"notes": ["At Au2, a coarser mesh of k-points changes the gradient by 11%.", "By Löwdin's projections in the DFT code, Au1's d orbitals hold 9.68 electrons, and dxy + dx²−y² − (dxz + dyz)/2 − dz² is +0.07, with z along the axis of Vzz; Au2's d orbitals hold 9.71 electrons, and dxy + dx²−y² − (dxz + dyz)/2 − dz² is −0.01, with z along the axis of Vzz. These counts move charge from anions to cations, so they compare only between sites with like neighbours, and to about 0.03 electron. A positive imbalance makes Vzz more positive, but uneven p orbitals, which aren't counted, often outweigh it.", "The gradient at Au1 and Au2 is less sure than the known error says. Those of linear gold(I) were 11 to 38% too small, and those of square-planar gold(III) up to 1.9 mm/s off, most of all where the measured one is near zero.", "At Ca, Sn1 and Sn2, a coarser mesh of k-points may change the gradient by up to a quarter, or by 0.04 × 10²¹ V/m² where it is small."]}, "run_times": {"this_property": ["r²SCAN single point with electric field gradients (26 atoms, 294 k-points): 2.5 min on 4 vCPUs (Intel Xeon).", "r²SCAN single point with electric field gradients on a coarser k-mesh as a check (26 atoms, 5×5×5 k-mesh): 65 s on 4 vCPUs (Intel Xeon).", "r²SCAN single point (26 atoms, 180 k-points): 46 s on 16 vCPUs (Intel Xeon).", "Together these used 27 vCPU-minutes."]}}